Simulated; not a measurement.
{"formula": "Na6AuBr8", "space_group": "I4/mmm", "property": "electric field gradients and quadrupole couplings", "method": {"name": "r²SCAN+rVV10", "program": "dft", "known_error": "These runs use the DFT code's usual PAW data, as the ground state did."}, "notes": ["The gradients are for atoms at rest. Vzz is the tensor's principal value of largest size. A coupling is the size of eQVzz/h, for the isotope's tabulated quadrupole moment Q (Stone, IAEA, INDC(NDS)-0833, 2021). A site's number counts its element's sites in the structure's order.", "Spin–orbit coupling is left out, which can move the gradients at and beside Au. In our tests it moved some heavy elements' by next to nothing, and Bi's in Bi₂Se₃ by over half.", "The gradients are those of the magnetic state, whose order, uneven filling of the orbitals or slight distortion can give a site a gradient or an asymmetry that the structure's symmetry forbids. Where it makes a site's atoms differ, the largest is given. An NQR line leaves out the hyperfine field of that order, which would split it.", "The remaining notes are on the crystal's structure and ground state.", "Without a U, the gap in r²SCAN+rVV10 of a compound with moments on an open d shell can be several times too narrow.", "r²SCAN+rVV10 can choose the wrong magnetic order, or give one to a crystal that really has none."], "caution": "Some of these results are doubtful; see the notes after them.", "structure": {"cell": {"a": 8.216, "c": 11.886}, "sites": [["Na", "4c", 0, 0.5, 0], ["Na", "8f", 0.25, 0.25, 0.25], ["Au", "2a", 0, 0, 0], ["Br", "4d", 0, 0.5, 0.25], ["Br", "4e", 0, 0, 0.2785], ["Br", "8h", 0.2245, 0.2245, 0]], "relaxed_in": "r²SCAN+rVV10", "starting_structure": "a calculated one from the Alexandria database"}, "values": {"sites": {"Na1": {"Vzz_1e21_V_per_m2": 0.25, "asymmetry": 0.99, "isotope": "23Na", "quadrupole_coupling_size_MHz": 0.637, "highest_NQR_line_MHz": 0.367}, "Na2": {"Vzz_1e21_V_per_m2": 0.47, "asymmetry": 0.59, "isotope": "23Na", "quadrupole_coupling_size_MHz": 1.19, "highest_NQR_line_MHz": 0.629}, "Au": {"Vzz_1e21_V_per_m2": -3.31, "asymmetry": 0.0, "Vzz_axis": "along c", "isotope": "197Au", "quadrupole_coupling_size_MHz": 43.8, "highest_NQR_line_MHz": 21.9}, "Br1": {"Vzz_1e21_V_per_m2": 1.76, "asymmetry": 0.0, "isotope": "79Br", "quadrupole_coupling_size_MHz": 13.1, "highest_NQR_line_MHz": 6.56}, "Br2": {"Vzz_1e21_V_per_m2": -2.32, "asymmetry": 0.0, "isotope": "79Br", "quadrupole_coupling_size_MHz": 17.3, "highest_NQR_line_MHz": 8.67}, "Br3": {"Vzz_1e21_V_per_m2": 29.3, "asymmetry": 0.01, "isotope": "79Br", "quadrupole_coupling_size_MHz": 219, "highest_NQR_line_MHz": 109}}}, "ground_state": {"method": "r²SCAN+rVV10", "program": "dft", "energy_above_hull_meV_per_atom": 39, "magnetic_order": "antiferromagnetic"}, "notes_on_the_results": {"notes": ["By Löwdin's projections in the DFT code, Au's d orbitals hold 9.56 electrons, and dxy + dx²−y² − (dxz + dyz)/2 − dz² is −0.36, with z along the axis of Vzz. These counts move charge from anions to cations, so they compare only between sites with like neighbours, and to about 0.03 electron. A positive imbalance makes Vzz more positive, but uneven p orbitals, which aren't counted, often outweigh it.", "The gradient at Au is less sure than the known error says. Those of linear gold(I) were 11 to 38% too small, and those of square-planar gold(III) up to 1.9 mm/s off, most of all where the measured one is near zero.", "Where the asymmetry is near 1, Vzz's sign and axis say little.", "The remaining notes are on the crystal's structure and ground state.", "The crystal's relaxation began in space group Fm-3m with 15 atoms in the primitive cell, and didn't keep that symmetry."]}, "run_times": {"this_property": ["r²SCAN+rVV10 single point with electric field gradients (30 atoms, 72 k-points, spin-polarised): 28 s on 16 vCPUs (Intel Xeon).", "r²SCAN+rVV10 single point (30 atoms, 72 k-points, spin-polarised): 69 s on 16 vCPUs (Intel Xeon).", "Together these used 26 vCPU-minutes."]}}